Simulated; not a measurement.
{"formula": "S", "space_group": "P3_221", "property": "refractive index and optical absorption", "method": {"name": "r²SCAN+rVV10 by independent particles, moved to HSE06's gap, without excitons, local fields, phonons or spin–orbit coupling", "program": "dft", "known_error": "In our tests on 54 crystals with direct gaps over 1.2 eV, it missed the refractive index measured below the gap by 3% on average, while Abbe numbers were about a quarter too high, and absorption near the edge was often only half the measured."}, "notes": ["Local fields would lower the index and the absorption most for light polarised perpendicular to its chains.", "The onsets share the error of HSE06's gap. In our tests on 150 semiconductors to which it gave 1 to 4 eV, HSE06 missed the measured gap by 0.3 eV on average, and was up to about 1 eV too narrow in ionic ones.", "The remaining notes are on the crystal's structure and ground state.", "Another structure of this formula, a measured one (COD 9011362) in space group Fddd, made of separate S₈ molecules, lies 23 meV per atom below the crystal.", "The gap in r²SCAN+rVV10 is typically 20 to 30% too narrow, by our tests."], "structure": {"cell": {"a": 7.526, "c": 4.369}, "sites": [["S", "3a", 0.1132, 0, "2/3"], ["S", "6c", 0.2341, 0.6889, 0.0955]], "relaxed_in": "r²SCAN+rVV10", "starting_structure": "a calculated one from the Materials Project"}, "values": {"refractive_index_at_long_wavelengths": 2.35, "electronic_permittivity": 5.54, "refractive_index_at_589_nm": 2.5, "refractive_index_at_589_nm_by_polarisation": {"across c": 2.21, "along c": 3.0}, "birefringence_at_long_wavelengths": 0.66, "birefringence_at_589_nm": 0.793, "abbe_number": 12, "onset_of_direct_absorption_at_1_per_μm_eV": 3.12, "onset_above_band_gap_eV": 0.18, "onset_of_direct_absorption_at_10_per_μm_eV": 3.44, "direct_absorption_at_589_nm_per_μm": 0, "efficiency_of_an_ideal_solar_cell_0.5_μm_thick_by_direct_absorption_percent": 3.0}, "measured": ["Measured on S (orthorhombic, Fddd): refractive index 2.04 (at 589 nm).", "Measured on S (amorphous): refractive index 1.998 (at 589 nm, 298 K).", "Measured on S (Fddd): refractive index 2.038 (native sulphur).", "Measured on S (rhombic, Fddd): size of the birefringence 0.29 (at 589 nm).", "Measured on S (α, orthorhombic, Fddd): size of the birefringence 0.288 (at 589 nm)."], "ground_state": {"method": "r²SCAN+rVV10", "program": "dft", "energy_above_hull_meV_per_atom": 23, "magnetic_order": "none"}, "notes_on_the_results": {"notes": ["Every transition is moved up by 0.83 eV, which makes the least direct gap 3.12 eV, as in HSE06. The band gap in HSE06 is 2.94 eV, and without phonons nothing is absorbed between the two.", "The transition across r²SCAN+rVV10's least direct gap, at L, is allowed: its Kane energy 2|p|²/m is 1.01 eV, as a mean over polarisations (0.18 across c and 2.7 along c).", "The polarisations' onsets lie close together: their spread, from where one reaches 1 per μm to where all do, is 0.03 eV.", "Up to 10 eV, the mean ε₂, smoothed, has peaks of 8.7 at 4.8 eV, 4.1 at 7.3 eV and 4.3 at 8.0 eV.", "Sunlight (AM1.5G) offers 2.2 mA/cm² above the band gap of 2.94 eV, of which a film 500 nm thick on a mirror, with no reflection at its front, absorbs 1.2 by direct transitions. With only the radiative loss of a perfect absorber with that gap, a film's efficiency would be 3.0%."]}, "run_times": {"this_property": ["HSE06 single point with band energies (9 atoms, 45 k-points, bands at 5 k-points): 38 s on 16 vCPUs (Intel Xeon).", "r²SCAN+rVV10 single point with independent-particle optics, 2 runs (9 atoms, 112 k-points): 17 s (1 k-point for the optics, 16 empty bands) and 3.9 min (40 empty bands) on 4 vCPUs (AMD EPYC).", "Together these used 27 vCPU-minutes."]}}